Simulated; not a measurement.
{"formula": "Co2NiGa", "space_group": "Cmcm", "property": "orbital make-up of the electronic states", "method": {"name": "r²SCAN, with Löwdin's projections of the states", "program": "our DFT code", "known_error": "In our tests on 61 crystals, our DFT code and VASP agreed within 0.05 eV on a centre and 1 point on a share nine times in ten, but another choice of orbitals often changes a share by 10 to 60% of itself, and typically moves a centre by 0.1 eV, or by 0.3 for an early metal's d and 0.7 for a metal's p."}, "notes": ["Our DFT code projects the states on free atoms' orbitals, made orthogonal by Löwdin's method, and our own script averages over energy, so counts and shares are approximate.", "A shell's centre is the mean energy of the middle 80% of its filled states, over all its element's atoms, and its marks are the means around their 10% and 90% points. Its count includes its share of the bonds, so a formally empty shell has one too.", "Energies are from the Fermi level, and states are counted down to −12 eV, or −17 for Ga 4s and Ga 4p. A shell may have gaps between its marks, so its centre is a mean and needn't be a level. Weight in a distant band can pull a mark far out, and the centre too.", "Densities of states are of both spins, and are converged to about 5%, except beside narrow peaks and in dips. Those at the Fermi level are averaged over about 0.1 eV, so beside a steep edge they take in its tail.", "The rest of the states lies in shells that aren't named, such as most elements' outer s, or in no orbital, as between the atoms. Most metals' empty p shells aren't projected on, so their neighbours' counts and shares take in part of that weight.", "The remaining notes are on the crystal's structure and ground state.", "r²SCAN puts the magnetic metals Cr, Fe and Co too low in energy beside many of their compounds, so one that has been made can seem unstable, most of all where that element is among its competing phases.", "r²SCAN can give a metal moments that are too large, or that the real one lacks, and can choose the wrong order."], "values": {"filled_shells": {"Co 3d": {"electrons_per_atom": 7.7, "centre_eV": -2.7, "lower_mark_eV": -4.6, "upper_mark_eV": -0.7}, "Ni 3d": {"electrons_per_atom": 8.9, "centre_eV": -1.95, "lower_mark_eV": -3.8, "upper_mark_eV": -0.7}, "Ga 4s": {"electrons_per_atom": 1.3, "centre_eV": -7.67, "lower_mark_eV": -10.0, "upper_mark_eV": -3.1}, "Ga 4p": {"electrons_per_atom": 2.7, "centre_eV": -4.17, "lower_mark_eV": -7.5, "upper_mark_eV": -1.2}}, "states_at_the_fermi_level_per_eV_per_atom": 0.57, "mean_states_per_eV_per_atom_in_ranges_from_the_fermi_level": {"−1.5 to 0 eV": 1.21, "−0.3 to 0 eV": 0.75, "0 to 0.3 eV": 0.57, "0 to 1.5 eV": 0.74}, "shares_at_the_fermi_level_percent": {"Co 3d": 66, "Ni 3d": 18, "Ga 4p": 7, "Ga 4s": 2, "the rest": 7}, "states_at_the_fermi_level_per_eV_per_atom_of_its_element": {"Co 3d": 0.76, "Ni 3d": 0.41, "Ga 4s": 0.057, "Ga 4p": 0.16}}, "structure": {"cell": {"a": 4.886, "b": 9.06, "c": 4.113}, "sites": [["Co", "8g", 0.2491, 0.0694, 0.25], ["Ni", "4c", 0, 0.3264, 0.25], ["Ga", "4c", 0, 0.819, 0.25]], "relaxed_in": "r²SCAN", "starting_structure": "a calculated one from the Open Quantum Materials Database"}, "ground_state": {"method": "r²SCAN", "program": "our DFT code", "energy_above_hull_meV_per_atom": 84, "magnetic_order": "antiferromagnetic"}, "notes_on_the_results": {"notes": ["Within 1.5 eV of the Fermi level the density of states, per eV and atom and averaged over about 0.1 eV, is highest (1.64) at the lower end of that range. Within 1.5 eV of the Fermi level it is lowest (0.49) at the upper end of that range."]}, "run_times": {"this_property": ["Our DFT code, r²SCAN single point with density of states (16 atoms, 252 k-points, 1,792-point k-mesh for the density of states, spin-polarised): 2.3 min on 16 vCPUs (Intel Xeon)."]}}